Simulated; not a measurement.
{"formula": "Na2Si2O5", "space_group": "Pbcn", "property": "electric field gradients and quadrupole couplings", "method": {"name": "r²SCAN", "program": "dft", "known_error": "In our tests on 74 crystals, 83 quadrupole couplings of various elements lay typically 10% from the measured ones, and within 25% four times in five, though small ones can be far off."}, "notes": ["The gradients are for atoms at rest. Vzz is the tensor's principal value of largest size. A coupling is the size of eQVzz/h, for the isotope's tabulated quadrupole moment Q (Stone, IAEA, INDC(NDS)-0833, 2021). A site's number counts its element's sites in the structure's order.", "The remaining notes are on the crystal's structure and ground state.", "The gap in r²SCAN is typically 20 to 30% too narrow, by our tests."], "values": {"sites": {"Na": {"Vzz_1e21_V_per_m2": -0.77, "asymmetry": 0.78, "Vzz_axis": "at 18° to its shortest bond (to O)", "isotope": "23Na", "quadrupole_coupling_size_MHz": 1.94, "highest_NQR_line_MHz": 1.06}, "Si": {"Vzz_1e21_V_per_m2": -3.57, "asymmetry": 0.25}, "O1": {"Vzz_1e21_V_per_m2": 9.4, "asymmetry": 0.14, "isotope": "17O", "quadrupole_coupling_size_MHz": 5.82, "highest_NQR_line_MHz": 1.74}, "O2": {"Vzz_1e21_V_per_m2": 4.23, "asymmetry": 0.21, "isotope": "17O", "quadrupole_coupling_size_MHz": 2.62, "highest_NQR_line_MHz": 0.778}, "O3": {"Vzz_1e21_V_per_m2": 8.22, "asymmetry": 0.38, "isotope": "17O", "quadrupole_coupling_size_MHz": 5.09, "highest_NQR_line_MHz": 1.49}}}, "structure": {"cell": {"a": 6.4, "b": 4.878, "c": 15.451}, "sites": [["Na", "8d", 0.0984, 0.2371, 0.0595], ["Si", "8d", 0.1045, 0.2986, 0.8434], ["O", "4c", 0, 0.7608, 0.25], ["O", "8d", 0.0479, 0.2395, 0.5778], ["O", "8d", 0.1767, 0.3774, 0.3481]], "relaxed_in": "r²SCAN", "starting_structure": "a calculated one from the Materials Project"}, "ground_state": {"method": "r²SCAN", "program": "dft", "energy_above_hull_meV_per_atom": 0, "magnetic_order": "none"}, "run_times": {"this_property": ["r²SCAN single point with electric field gradients (36 atoms, 80 k-points): 10 s on 16 vCPUs (AMD EPYC)."]}}